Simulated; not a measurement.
{"formula": "Pt2SnSi2", "space_group": "P6_3/mmc", "property": "electron–phonon coupling and superconductivity", "method": {"name": "Harmonic phonons and their coupling to the electrons by linear response in PBEsol, with spin–orbit coupling, and then the isotropic Eliashberg equations, with an assumed μ* of 0.13, the conventional value (arXiv:cond-mat/9604124), which we take at the phonons' root mean square energy", "program": "dft", "known_error": "In our tests on 11 heavy superconductors it gave 0.4 to 3.4 times the measured transition temperatures, and typically 0.8 times."}, "notes": ["The mesh of phonons stands for a supercell 12 Å wide. The electrons' smearing of 0.4 eV, with which the phonons were calculated, can hide a weak charge-density wave. For the sums over the Fermi surface, the phonons and their coupling were interpolated onto a much denser mesh.", "The anisotropic transition temperature is from equations that let the gap vary over the Fermi surface, and follow the density of states away from the Fermi level.", "A transition temperature of zero means that none was found down to 0.1 K.", "It's in PBEsol since we don't run r²SCAN's linear response with spin–orbit coupling."], "caution": "Some of these results are doubtful; see the notes after them.", "values": {"electron_phonon_coupling_lambda": 0.36, "lambda_by_the_element_that_moves": {"Pt": 0.21, "Sn": 0.07, "Si": 0.08}, "three_lowest_branches_share_of_lambda_percent": 27, "most_strongly_coupled_share_of_the_zone_that_gives_half_of_lambda_percent": 39, "superconducting_temperature_K": 0.0, "superconducting_temperature_at_other_mu_star_K": {"0.10": 0.28, "0.16": 0}, "superconducting_temperature_anisotropic_K": 0.12, "sommerfeld_coefficient_with_phonon_enhancement_mJ_per_K2_per_mol_of_formula_units": 4.5, "states_of_both_spins_at_fermi_level_per_eV_per_atom": 0.28, "plasma_energy_eV": 5.5, "root_mean_square_fermi_speed_1e6_m_per_s": 0.85, "coupling_weighted_logarithmic_mean_phonon_energy_meV": 13, "coupling_weighted_root_mean_square_phonon_energy_meV": 20, "lambda_times_mean_square_phonon_energy_meV2": 150, "phonon_energy_below_which_half_of_lambda_lies_meV": 10, "highest_phonon_energy_meV": 46}, "structure": {"cell": {"a": 4.057, "c": 12.368}, "sites": [["Pt", "4f", "1/3", "2/3", 0.129], ["Sn", "2b", 0, 0, 0.25], ["Si", "4f", "1/3", "2/3", 0.5645]], "relaxed_in": "r²SCAN", "starting_structure": "a calculated one, made by putting other elements into a structure from the Materials Project or the Crystallography Open Database and relaxing it with the learned potential PET-OMat"}, "ground_state": {"method": "r²SCAN", "program": "dft", "energy_above_hull_meV_per_atom": 0, "magnetic_order": "none"}, "notes_on_the_results": {"notes": ["The values aren't for the structure given, but for the one to which it relaxes again in PBEsol without spin–orbit coupling, where its volume is 0.8% smaller.", "With an eighth of the points on the mesh for the Fermi surface, λ comes out within 1%. The full mesh's density of states is within 3% of the converged one. The phonons' own mesh wasn't refined. The phonons were calculated directly at none of the wavevectors that would double the primitive cell, so an instability there could be missed."]}, "run_times": {"this_property": ["PBEsol single point, 2 runs (10 atoms): 7 s (72 k-points) and 19 s (576 k-points) on 4 vCPUs (Intel Xeon).", "PBEsol relaxation (10 atoms, 243 k-points, 5 steps): 17 s on 4 vCPUs (Intel Xeon).", "PBEsol+SOC DFPT electron–phonon coupling with its ground state, Boltzmann resistivity and Eliashberg equations (10 atoms, 243 k-points, 9-point q-mesh, 4,608-point fine k- and q-mesh): 79 min on 60 vCPUs (Intel Xeon).", "Together these used 79 vCPU-hours."]}}